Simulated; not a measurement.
{"formula": "C14H8N6O4Pb", "space_group": "P2_12_12", "property": "refractive index and optical absorption", "method": {"name": "r²SCAN+rVV10 by independent particles, moved to HSE06's gap, without excitons, local fields, phonons or spin–orbit coupling", "program": "dft", "known_error": "In our tests on 54 crystals with direct gaps over 1.2 eV, it missed the refractive index measured below the gap by 3% on average, while Abbe numbers were about a quarter too high, and absorption near the edge was often only half the measured."}, "notes": ["Local fields, which are strong in a molecule or a molecular ion, would lower the index most along its bonds, and can halve the birefringence, though they hardly changed a carbonate's. If p, d or f levels of Pb form a band edge, spin–orbit coupling mixes them, which can brighten a weak or forbidden transition, though not one that parity forbids, and can shrink the spread between polarisations.", "The onsets share the error of HSE06's gap. In our tests on 150 semiconductors to which it gave 1 to 4 eV, HSE06 missed the measured gap by 0.3 eV on average, and was up to about 1 eV too narrow in ionic ones.", "Coordinates of k are in the reciprocal axes of the conventional cell.", "The remaining notes are on the crystal's structure and ground state.", "The gap in r²SCAN+rVV10 is typically 20 to 30% too narrow, by our tests."], "caution": "Some of these results are doubtful; see the notes after them.", "structure": {"cell": {"a": 11.729, "b": 15.03, "c": 3.647}, "sites": [["Pb", "2a", 0, 0, 0.1686], ["C", "4c", 0.078, 0.3842, 1.0055], ["C", "4c", 0.0795, 0.2225, 0.1431], ["C", "4c", 0.1343, 0.3047, 0.1438], ["C", "4c", 0.1943, 0.8953, 0.7457], ["C", "4c", 0.203, 0.7327, 0.5902], ["C", "4c", 0.2356, 0.1543, 0.3993], ["C", "4c", 0.2464, 0.3101, 0.2762], ["O", "4c", 0.0225, 0.6143, 0.8947], ["O", "4c", 0.0884, 0.9008, 0.643], ["N", "4c", 0.1289, 0.1488, 0.2662], ["N", "4c", 0.1443, 0.4579, 1.0032], ["N", "4c", 0.2448, 0.9657, 0.8848], ["H", "4c", -0.0058, 0.2164, 0.0307], ["H", "4c", 0.1056, 0.5171, 0.9298], ["H", "4c", 0.1166, 0.7327, 0.488], ["H", "4c", 0.2283, 0.5928, 0.4983]], "relaxed_in": "r²SCAN+rVV10", "starting_structure": "a measured one from the Crystallography Open Database"}, "values": {"refractive_index_at_long_wavelengths": 1.99, "electronic_permittivity": 3.95, "refractive_index_at_589_nm": 2.09, "refractive_index_at_589_nm_by_polarisation": {"along a": 2.22, "along b": 2.24, "along c": 1.76}, "birefringence_at_long_wavelengths": 0.398, "birefringence_at_589_nm": 0.474, "abbe_number": 11, "onset_of_direct_absorption_at_1_per_μm_eV": 3.0, "onset_above_band_gap_eV": 0.02, "onset_of_direct_absorption_at_10_per_μm_eV": 3.5, "direct_absorption_at_589_nm_per_μm": 0, "efficiency_of_an_ideal_solar_cell_0.5_μm_thick_by_direct_absorption_percent": 4.5}, "ground_state": {"method": "r²SCAN+rVV10", "program": "dft", "energy_above_hull_meV_per_atom": 237, "magnetic_order": "none"}, "notes_on_the_results": {"notes": ["Every transition is moved up by 0.81 eV, which makes the least direct gap 3.00 eV, as in HSE06. That is also its band gap, to within 0.02 eV.", "The transition across r²SCAN+rVV10's least direct gap, at a point near k = (0, 0.33, 0.5), is weak: its Kane energy 2|p|²/m is 0.16 eV, as a mean over polarisations (0.40 along a, 0.06 along b and 0.02 along c). Several states lie at each end, and the Kane energy is summed over those at one end. The first transition at that point whose mean Kane energy is 1 eV or more lies 2.48 eV higher.", "Some polarisation reaches 1 per μm at 3.00 eV, and at 3.17 eV all of them do, a spread of 0.17 eV. By axis, it is first reached at 3.00 eV along a, 3.01 eV along b and 3.17 eV along c.", "Up to 10 eV, the mean ε₂, smoothed by 0.1 eV, has peaks of 3.2 at 3.7 eV, 5.0 at 5.7 eV, 4.7 at 6.2 eV and 2.2 at 7.8 eV.", "Sunlight (AM1.5G) offers 1.9 mA/cm² above the band gap of 2.98 eV, of which a film 500 nm thick on a mirror, with no reflection at its front, absorbs 1.8. With only the radiative loss of a perfect absorber with that gap, a film's efficiency would be 4.5%.", "Spin–orbit coupling, which is left out, narrows the least direct gap by 0.11 eV, and may move the onsets by as much."]}, "run_times": {"this_property": ["HSE06 single point with band energies (66 atoms, 24 k-points, bands at 6 k-points): 68 s on 32 vCPUs (AMD EPYC).", "r²SCAN+rVV10 single point with independent-particle optics (66 atoms, 28 k-points, 14-point k-mesh for the optics, 289 bands, k·p interpolation between the k-points): 57 s on 16 vCPUs (AMD EPYC).", "r²SCAN+rVV10 single point with independent-particle optics (66 atoms, 28 k-points, 1 k-point for the optics, 85 empty bands): 54 s on 16 vCPUs (AMD EPYC).", "Together these used 66 vCPU-minutes."]}}